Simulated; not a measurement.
{"formula": "C14H8Cu2N6O", "space_group": "C2/c", "property": "vacancy", "of": {"defect": "N vacancy", "site": ["N", "8f", 0.1337, 0.1781, 0.1306], "charge": 0}, "method": {"name": "r²SCAN+rVV10 supercell, relaxed in a fixed cell", "program": "dft", "known_error": "In 25 pure metals the vacancy's energy was 0.3 eV from the measured one on average and up to 1.1 eV off, and five vacancies other than O's in compounds with a gap were 0.2 to 1.1 eV too low; no alloy or metallic compound was checked, and of magnetic compounds only two oxides, whose O vacancies were 0.3 and 0.9 eV too high."}, "notes": ["It is in a supercell of 124 atoms that repeats every 9.6 Å.", "In the compound the chemical potential of N is at most its element's, and wherever it is lower, the vacancy costs less by as much.", "This functional tends to spread holes that may really be localised, with a distortion and a deep level, and no starting structure was made to localise a single one.", "Only the neutral defect was calculated, though in a crystal with a gap a charged one may cost less.", "An element's sites are numbered in the order in which the structure lists them.", "The remaining notes are on the crystal's structure and ground state.", "r²SCAN+rVV10 puts Cu's and Ag's filled d levels too high, so such a compound's gap is typically 0.6 to 1.1 eV too narrow, and can close."], "structure": {"cell": {"a": 9.617, "b": 15.542, "c": 9.269, "beta": 108.59}, "sites": [["Cu", "8f", 0.2116, 0.0508, 0.1653], ["C", "8f", 0.0065, 0.2029, 0.4224], ["C", "8f", 0.0482, 0.289, 0.4387], ["C", "8f", 0.0583, 0.3527, 0.1047], ["C", "8f", 0.1155, 0.2908, 0.7831], ["C", "8f", 0.2055, 0.004, 0.4858], ["C", "8f", 0.2043, 0.3282, 0.1619], ["C", "8f", 0.2361, 0.2408, 0.1701], ["O", "4e", 0, 0.7636, 0.25], ["N", "8f", 0.0754, 0.3713, 0.7713], ["N", "8f", 0.1337, 0.1781, 0.1306], ["N", "8f", 0.2067, 0.026, 0.3654], ["H", "8f", 0.0287, 0.4203, 0.0939], ["H", "8f", 0.0862, 0.1511, 0.4526], ["H", "8f", 0.163, 0.3066, 0.4843], ["H", "8f", 0.209, 0.1244, 0.8036]], "relaxed_in": "r²SCAN+rVV10", "starting_structure": "a measured one from the Crystallography Open Database"}, "values": {"formation_energy_with_its_atom_put_in_its_element_eV": 1.54, "the_same_with_no_atom_moved_eV": 5.09, "element_as": "N₂ molecules", "change_of_net_moment_muB": 1.0}, "ground_state": {"method": "r²SCAN+rVV10", "program": "dft", "energy_above_hull_meV_per_atom": 292, "magnetic_order": "none"}, "notes_on_the_results": {"notes": ["Of the sites that DFT relaxed, the cheapest is N2.", "Relaxing moves the nearest atoms: 2 C by between 0.75 Å inwards and 0.02 Å outwards. The distances that shorten by 0.4 Å or more, to under 3.6 Å, are 1 C–C from 2.29 to 1.45 Å, 1 Cu–H from 3.14 to 2.45 Å, 2 C–C from 2.72 to 2.30 Å, 1 Cu–N from 3.53 to 3.07 Å, 1 C–C from 3.57 to 2.56 Å, 1 C–Cu from 3.99 to 3.55 Å and 16 more, which may include new bonds. Further out, 1 Cu and 2 H move by 0.6 to 1.4 Å.", "The crystal's gap in r²SCAN+rVV10 is 0.80 eV, and the vacancy leaves 1.0 holes in the valence band or near it. Its filled levels lie in the valence band or near it, so any electrons that it frees lie that low, which doesn't rule out a deep donor.", "A learned potential (PET-OMat) gave DFT its first guess, and found no other low minimum by pushing the atoms around this vacancy. From the undistorted crystal, DFT reached the same energy. Further sites were relaxed only with that potential, which puts N1 and N3 higher, though it can misrank them.", "The remaining notes are on the crystal's structure and ground state.", "Its volume ends 5% smaller than in the measured structure from which it began. The calculation leaves out thermal and zero-point expansion."]}, "run_times": {"this_property": ["The learned potential PET-OMat, relaxations of a supercell with a vacancy (123 atoms, 3 defect positions): 4.8 min on 16 vCPUs (Intel Xeon).", "r²SCAN+rVV10 relaxation in a fixed cell, 5 runs (9 k-points): from 58 s (123 atoms, 8 steps) to 2.6 min (123 atoms, spin-polarised, 8 steps) on 16 vCPUs, summing to 8.2 min.", "r²SCAN+rVV10 single point, 8 runs: from 12 s (62 atoms, 18 k-points) to 4.0 min (123 atoms, 30 k-points, spin-polarised) on 16 vCPUs, summing to 10 min.", "Together these used 6.3 vCPU-hours.", "Its runs, timed or not, include those on the perfect crystal, but not any shared ones behind its element's energy."]}}